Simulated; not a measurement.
{"material": "amorphous SiO₂/largely crystalline HfO₂ with an oxide layer of 75% Rb and 25% Y", "family": "dipole layers between amorphous silica and largely crystalline hafnia", "design": {"dopant": "Rb", "codopant": "Y", "share": 25}, "added_cations_1e14_per_cm2": {"Rb": 5.44, "Y": 1.81}, "method": "Learned potentials made this structure. NEP89 quenched the two films, and PET-MAD relaxed them, and then, with every mass set to 25 u, melted the middle of the stack at 5000 K, held it at 3200 K for 4.5 ps, cooled it to 1400 K in 9 ps and then to 100 K, and relaxed it. r²SCAN at 500 eV (PAW, Γ point, dipole correction) then relaxed it for up to 12 steps, towards 0.12 eV/Å. Atoms tagged 0 stayed where the potentials put them, and those tagged 2 moved as one body. The undoped stacks' and crystalline oxides' values were calculated beforehand in the DFT code, with the same PAW files. A threshold shift is the vacuum step of a blank, which is the same stack with a layer of HfO₂, less this stack's.", "check_against_measurements": "This method missed its check: for six elements, differences between mean shifts were 0.32 V off, where 0.25 was allowed and predicting no change gives 0.44. That supports a large change's direction, and not its size. The other quantities are unchecked. No measured shift was compared for Rb. Measured with Y alone, in other stacks: −0.14 V for 0.1 nm of its oxide, and −0.22 V for 0.7 nm (Zheng et al., IEEE Transactions on Electron Devices, 2022).", "limits": "There is no silicon channel, gate metal or fixed charge, and the layer was put at the interface by hand. The potentials have no explicit long-range electrostatics. PET-MAD's energies favour large dipoles more than r²SCAN's do, so it probably exaggerates differences between layers. The slab's free faces can set its gap. The melt's height is fixed by an assumed volume for each oxide, which the added thickness mostly repeats.", "note": "This is one small glass. Its step scatters from glass to glass by 0.6 to 1.2 V, depending on the layer, so only the mean of many is a prediction. A state's shares are as the DFT code divides it among the atoms, and another division would give other shares.", "zero_of_the_shifts": "The blank only adds HfO₂ to HfO₂, which should shift nothing, yet its vacuum step lies 0.26 ± 0.05 V from that of the stack with no layer, for an unknown cause. So the zero of these shifts is unsure by about that much, and those from the blank were mostly more negative than the measured ones.", "threshold_shift_of_all_cells_V": {"mean": -1.668, "standard_error": 0.107, "cells": 122, "mean_from_the_stack_with_no_layer": -1.406}, "r2SCAN": {"vacuum_step_hafnia_less_silica_eV": -0.659, "slab_gap_eV": 3.881, "highest_filled_state_shares": {"O": 0.91, "Si": 0.0, "Hf": 0.06, "Rb": 0.03, "Y": 0.0}, "lowest_empty_state_shares": {"O": 0.49, "Si": 0.03, "Hf": 0.38, "Rb": 0.1, "Y": 0.01}, "threshold_shift_V": -0.443, "largest_force_left_eV_per_angstrom": 1.181, "dopants": {"Rb": {"effective_coordination_number": 5.25, "oxygen_bond_angstrom": 2.87, "share_of_its_oxygens_on_Si": 0.58, "share_of_its_oxygens_on_Hf": 0.58}, "Y": {"effective_coordination_number": 5.21, "oxygen_bond_angstrom": 2.268, "share_of_its_oxygens_on_Si": 1.0, "share_of_its_oxygens_on_Hf": 0.1}}, "Si_O_Si_bridges": 41, "oxygens_on_one_Si": 14, "O_O_bonds": 0}, "structure_from_the_learned_potentials": {"cell_angstrom": [10.5, 10.5, 29.0], "elements": "O Si O Si O O Si Si O Si O Si O O O O Si O O O O Si Si O O O Si O O O O O Si O O O O Si O O O O Si O O Si Si Si O O O Si O O Si O O O O O O Si Si O O O O O Si Si Si Si O O O O O Hf O Hf O Hf O O O O Hf O O O Hf O O O Hf Hf O O O O O Hf O O O Hf O O O O O Hf Hf Hf Hf Hf Hf O O Hf O O O O Hf Hf O Hf O O Hf O Hf O O O O Hf Hf Hf O O O O O Rb O O Rb O Rb Y Y Rb O Rb Rb O", "tags": "11000111100000111010100001100110101010001001010000001100100111111111110012121112111122121221121111122122122212211212212221221212222211112212121111111111111111", "positions_angstrom": [[1.41, 1.44, 14.392], [6.882, 2.432, 11.114], [5.775, 4.204, 5.425], [0.482, 7.724, 6.068], [7.397, 4.171, 7.435], [2.686, 10.132, 16.268], [5.609, 10.279, 10.821], [5.748, 5.102, 12.049], [10.228, 6.464, 14.995], [7.151, 4.893, 5.988], [1.87, 5.605, 8.304], [2.647, 4.184, 8.314], [4.549, 8.046, 6.326], [10.038, 4.964, 7.3], [6.942, 2.755, 9.537], [6.428, 3.639, 12.142], [5.946, 6.904, 9.74], [0.224, 9.252, 5.524], [7.375, 7.727, 9.691], [6.677, 8.81, 7.439], [5.798, 1.283, 11.418], [1.114, 0.074, 5.976], [10.056, 5.0, 5.668], [2.691, 8.866, 8.229], [0.391, 0.531, 7.345], [1.696, 5.364, 11.238], [2.8, 2.023, 13.649], [0.072, 7.45, 7.644], [1.223, 1.496, 5.195], [10.117, 5.896, 9.791], [0.257, 1.018, 11.948], [8.544, 4.627, 5.164], [3.392, 8.855, 9.748], [0.797, 4.043, 5.188], [5.217, 9.138, 16.233], [3.434, 2.932, 5.479], [6.92, 10.184, 9.794], [5.918, 7.465, 6.957], [4.088, 4.281, 7.578], [10.306, 6.548, 5.186], [3.238, 7.456, 16.229], [8.363, 1.619, 7.53], [0.286, 5.98, 8.324], [10.261, 3.555, 11.068], [2.669, 10.062, 6.03], [0.405, 6.874, 13.567], [9.507, 0.617, 8.152], [7.537, 9.067, 8.785], [5.611, 6.534, 8.249], [2.092, 7.518, 6.016], [8.942, 9.605, 8.257], [4.738, 3.371, 6.382], [8.332, 1.966, 11.657], [9.845, 1.333, 9.556], [7.131, 2.637, 7.919], [1.788, 3.089, 7.442], [10.056, 5.89, 12.468], [5.706, 2.26, 7.152], [6.842, 6.506, 6.02], [6.369, 5.688, 10.668], [4.322, 10.183, 9.814], [9.861, 1.938, 11.046], [2.809, 4.204, 11.364], [4.138, 5.048, 11.753], [2.896, 3.614, 9.845], [5.83, 6.21, 13.191], [5.586, 9.182, 11.986], [2.484, 8.721, 11.078], [3.674, 8.923, 15.712], [0.101, 5.137, 11.14], [1.808, 2.898, 5.804], [3.081, 8.616, 6.664], [8.726, 3.698, 16.491], [1.985, 9.025, 23.832], [3.763, 10.045, 18.506], [5.485, 9.023, 23.828], [2.33, 7.745, 19.271], [0.411, 6.884, 19.714], [3.65, 2.319, 15.015], [3.736, 2.626, 23.394], [0.441, 3.26, 19.242], [1.743, 9.418, 18.263], [6.824, 0.512, 17.917], [7.375, 5.315, 18.165], [3.738, 4.095, 22.003], [7.237, 4.094, 22.012], [7.102, 1.426, 19.668], [1.994, 6.582, 23.776], [1.98, 5.349, 20.187], [0.235, 4.098, 22.016], [7.234, 2.621, 23.399], [0.693, 0.757, 17.744], [5.58, 10.461, 20.199], [8.984, 6.581, 23.784], [3.89, 1.164, 19.686], [0.008, 1.365, 19.644], [7.408, 8.146, 18.275], [1.978, 6.575, 13.876], [3.029, 2.311, 18.169], [1.989, 3.774, 23.824], [7.239, 1.369, 21.812], [5.753, 9.344, 18.22], [3.743, 6.623, 21.818], [0.227, 1.372, 21.818], [0.496, 5.716, 17.911], [5.488, 5.212, 22.3], [0.233, 9.344, 22.018], [7.238, 6.622, 21.821], [3.546, 5.32, 18.001], [3.734, 9.343, 22.011], [8.983, 3.773, 23.832], [2.008, 4.108, 18.326], [2.097, 1.675, 16.359], [3.736, 7.874, 23.405], [3.825, 6.39, 19.659], [0.235, 7.877, 23.412], [8.985, 5.214, 22.308], [1.85, 0.365, 20.106], [5.486, 1.33, 23.764], [7.235, 7.874, 23.408], [3.734, 1.368, 21.812], [8.913, 0.285, 20.195], [7.237, 9.341, 22.014], [5.486, 6.579, 23.778], [1.401, 6.62, 16.196], [0.234, 2.626, 23.402], [3.541, 8.974, 14.087], [5.486, 10.457, 22.295], [0.237, 6.624, 21.826], [8.983, 9.025, 23.836], [1.984, 10.461, 22.301], [5.482, 3.771, 23.825], [7.097, 6.624, 19.576], [8.587, 2.646, 19.208], [1.478, 3.605, 16.465], [9.09, 5.853, 20.048], [1.983, 1.334, 23.769], [8.983, 10.461, 22.302], [9.118, 4.287, 18.2], [1.988, 5.214, 22.302], [5.238, 7.749, 19.389], [8.981, 1.33, 23.775], [5.4, 2.462, 19.571], [5.529, 5.388, 20.238], [4.502, 7.595, 10.16], [8.111, 8.096, 12.311], [0.021, 8.702, 19.203], [0.831, 8.323, 16.762], [7.288, 6.536, 15.769], [2.468, 3.294, 12.643], [9.031, 9.774, 16.774], [3.944, 7.515, 12.614], [1.583, 10.059, 12.762], [5.764, 0.603, 14.214], [3.34, 0.858, 12.723], [5.581, 3.525, 17.021], [9.929, 3.441, 14.249], [0.168, 8.406, 13.154]]}, "structure_after_r2SCAN": {"cell_angstrom": [10.5, 10.5, 29.0], "elements": "O Si O Si O O Si Si O Si O Si O O O O Si O O O O Si Si O O O Si O O O O O Si O O O O Si O O O O Si O O Si Si Si O O O Si O O Si O O O O O O Si Si O O O O O Si Si Si Si O O O O O Hf O Hf O Hf O O O O Hf O O O Hf O O O Hf Hf O O O O O Hf O O O Hf O O O O O Hf Hf Hf Hf Hf Hf O O Hf O O O O Hf Hf O Hf O O Hf O Hf O O O O Hf Hf Hf O O O O O Rb O O Rb O Rb Y Y Rb O Rb Rb O", "tags": "11000111100000111010100001100110101010001001010000001100100111111111110012121112111122121221121111122122122212211212212221221212222211112212121111111111111111", "positions_angstrom": [[1.153, 1.558, 14.424], [6.877, 2.428, 11.105], [5.775, 4.204, 5.425], [0.482, 7.724, 6.068], [7.397, 4.171, 7.435], [2.258, 10.088, 16.233], [5.62, 10.326, 10.778], [5.727, 5.081, 12.043], [10.717, 6.168, 14.894], [7.151, 4.893, 5.988], [1.87, 5.605, 8.304], [2.647, 4.184, 8.314], [4.549, 8.046, 6.326], [10.038, 4.964, 7.3], [6.956, 2.778, 9.532], [6.498, 3.656, 12.13], [5.936, 6.921, 9.74], [0.224, 9.252, 5.524], [7.366, 7.741, 9.694], [6.677, 8.81, 7.439], [5.718, 1.341, 11.366], [1.114, 0.074, 5.976], [10.056, 5.0, 5.668], [2.691, 8.866, 8.229], [0.391, 0.531, 7.345], [1.641, 5.281, 11.03], [2.56, 2.131, 13.726], [0.072, 7.45, 7.644], [1.223, 1.496, 5.195], [10.046, 5.875, 9.748], [0.248, 1.008, 11.914], [8.544, 4.627, 5.164], [3.394, 8.894, 9.734], [0.797, 4.043, 5.188], [4.827, 9.174, 16.289], [3.434, 2.932, 5.479], [6.933, 10.217, 9.766], [5.918, 7.465, 6.957], [4.088, 4.281, 7.578], [10.306, 6.548, 5.186], [2.89, 7.456, 16.002], [8.363, 1.619, 7.53], [0.286, 5.98, 8.324], [10.121, 3.562, 11.101], [2.669, 10.062, 6.03], [0.616, 6.88, 13.449], [9.507, 0.617, 8.152], [7.537, 9.067, 8.785], [5.611, 6.534, 8.249], [2.092, 7.518, 6.016], [8.942, 9.605, 8.257], [4.738, 3.371, 6.382], [8.287, 1.843, 11.64], [9.851, 1.357, 9.538], [7.131, 2.637, 7.919], [1.788, 3.089, 7.442], [10.09, 5.99, 12.394], [5.706, 2.26, 7.152], [6.842, 6.506, 6.02], [6.354, 5.725, 10.688], [4.35, 10.202, 9.756], [9.823, 1.929, 11.046], [2.764, 4.185, 11.334], [4.148, 4.943, 11.686], [2.9, 3.551, 9.819], [5.801, 6.167, 13.206], [5.614, 9.258, 11.963], [2.473, 8.823, 11.042], [3.331, 8.967, 15.649], [0.054, 5.128, 11.1], [1.808, 2.898, 5.804], [3.081, 8.616, 6.664], [8.427, 3.984, 16.482], [1.529, 9.038, 23.903], [3.327, 10.076, 18.525], [5.029, 9.036, 23.899], [1.862, 7.817, 19.519], [-0.071, 6.94, 19.811], [3.343, 2.404, 15.151], [3.28, 2.638, 23.465], [-0.029, 3.224, 19.417], [1.328, 9.433, 18.361], [6.437, 0.47, 17.979], [6.905, 5.273, 18.256], [3.282, 4.108, 22.074], [6.781, 4.107, 22.083], [6.686, 1.406, 19.723], [1.538, 6.595, 23.848], [1.561, 5.317, 20.275], [-0.222, 4.111, 22.087], [6.778, 2.634, 23.47], [0.323, 0.749, 17.802], [5.145, 10.445, 20.249], [8.528, 6.594, 23.855], [3.478, 1.15, 19.771], [-0.439, 1.314, 19.714], [6.958, 8.098, 18.319], [2.172, 6.673, 13.117], [2.645, 2.338, 18.273], [1.532, 3.786, 23.895], [6.783, 1.382, 21.884], [5.333, 9.338, 18.256], [3.287, 6.636, 21.889], [-0.229, 1.385, 21.889], [-0.02, 5.653, 18.129], [5.032, 5.225, 22.371], [-0.224, 9.356, 22.089], [6.782, 6.634, 21.892], [2.773, 5.549, 17.946], [3.278, 9.356, 22.082], [8.527, 3.785, 23.903], [1.522, 4.028, 18.521], [1.75, 1.688, 16.406], [3.28, 7.887, 23.476], [3.336, 6.436, 19.755], [-0.221, 7.89, 23.483], [8.529, 5.226, 22.379], [1.424, 0.373, 20.184], [5.03, 1.342, 23.835], [6.779, 7.886, 23.479], [3.278, 1.381, 21.883], [8.455, 0.279, 20.276], [6.781, 9.354, 22.085], [5.03, 6.592, 23.849], [1.286, 6.464, 16.581], [-0.223, 2.638, 23.473], [3.402, 9.096, 14.031], [5.03, 10.47, 22.366], [-0.219, 6.637, 21.897], [8.527, 9.037, 23.907], [1.527, 10.473, 22.372], [5.026, 3.784, 23.896], [6.618, 6.603, 19.639], [8.167, 2.546, 19.082], [1.046, 3.574, 16.632], [8.606, 5.862, 20.134], [1.527, 1.346, 23.84], [8.527, 10.474, 22.373], [8.677, 4.32, 18.293], [1.532, 5.227, 22.373], [4.754, 7.748, 19.409], [8.525, 1.343, 23.846], [4.986, 2.446, 19.638], [5.015, 5.392, 20.281], [4.498, 7.631, 10.146], [8.146, 8.116, 12.31], [-0.442, 8.765, 19.312], [0.527, 8.147, 17.026], [7.27, 6.397, 15.767], [2.323, 3.393, 12.677], [8.655, 9.694, 16.914], [3.997, 7.582, 12.583], [1.555, 10.032, 12.744], [5.502, 0.625, 14.216], [3.193, 0.992, 12.826], [5.124, 3.573, 17.094], [9.698, 3.562, 14.238], [0.111, 8.447, 13.394]]}, "run_times": ["melt and quench of 2 cells with the learned potential PET-MAD, 64 runs (158 atoms): 3,027 to 5,849 s each on 4 vCPUs (AMD EPYC).", "r²SCAN relaxation, 123 runs (158 atoms): 144 to 1,060 s each on 16 vCPUs (AMD EPYC, Intel Xeon).", "HSE06 single point, 4 runs (158 atoms): 428 to 952 s each on 16 vCPUs (AMD EPYC, Intel Xeon)."]}